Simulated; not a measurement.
{"formula": "Sc4C3", "space_group": "I-43d", "property": "barrier to an ion's migration", "of": {"ion": "Sc", "charge": 3, "mechanism": "vacancy", "path": "the easiest"}, "method": {"name": "HSE06 in a supercell, on paths from nudged elastic bands in the learned potential PET-MAD", "program": "The DFT code, with UPET 0.3.1 and ASE 3.30 for the paths", "known_error": "In our tests on 21 barriers of charged defects in insulators, nearly all of them vacancies, HSE06 missed the measured one by 0.16 eV on average and was too low in 17, where r²SCAN missed by 0.13 eV; none of those had a charge of over 2, for which supercells err more."}, "notes": ["The barrier is the least energy, above the lowest form of one isolated vacancy, at which the hops that were found join into an endless path. The energy to make the vacancy, its binding to other defects, and zero-point motion are left out.", "The potential's own values and the size corrections come from structures that the learned potential PET-MAD relaxed and DFT didn't. The potential was trained on r²SCAN, and has no notion of charge.", "Each energy has its own size correction, for the strain between the defect and its periodic copies, which the potential finds in a cell of 224 atoms. By a sum over point charges, the charge's interaction with its copies makes the barrier too high by about 1.7 eV divided by the static permittivity, which wasn't calculated.", "HSE06 samples the supercell's whole zone with a mesh of 8 k-points.", "The limiting hop is that of DFT's path, and needn't be the one that sets the potential's own barrier.", "Fixed settings of the search for hops, unless a run says otherwise: BFGS relaxes the defect's forms to 0.015 eV/Å or for 150 steps, whichever comes first. A band starts with 5 to 9 images between its ends, and has springs of 1 eV/Å² and the improved tangent. FIRE moves it to 0.3 eV/Å or for 25 steps, and then, with its top image climbing and looser limits for the others, to 0.04 eV/Å or for 80 steps. A band that passes a resting place is split there. A top image that hasn't settled is then moved on its own, by BFGS. A hop is given up if its ends relax to other places, if over 0.12 eV/Å is left on its top image, or if an atom jumps over 2.2 Å between images. In a larger cell BFGS relaxes each form and saddle to 0.01 eV/Å or for 110 steps, with a saddle kept from moving along its band. Any band still running 120 minutes into the search is stopped, and so is any relaxation at 180 minutes.", "Fixed settings of DFT's correction of a hop: it takes up to 10 quasi-Newton steps, which start from the potential's force constants and move no atom over 0.2 Å. They end once the next is predicted to change the energy by under 0.02 eV, or 0.06 after the last that is allowed, and that change is added. A saddle whose first forces reach 0.15 eV/Å (rms) is also tested by a step off it, if any step is left. HSE06 takes its own such steps after the semilocal functional's, from that one's geometry and force constants wherever it has settled the cell.", "The remaining notes are on the crystal's structure and ground state.", "In an intermetallic compound, boride, carbide or silicide of a transition metal, the gap in r²SCAN can be too wide as well as too narrow."], "caution": "Some of these results are doubtful; see the notes after them.", "values": {"barrier_eV": 0.89, "path_crosses_the_crystal": "along ⟨111⟩, or along a like direction in a separate row", "hops_calculated_in_DFT": [{"between": "two Sc sites", "length_Å": 3.12, "direction": "along ⟨111⟩", "saddle_above_the_lowest_form_eV": 0.89}, {"between": "two Sc sites", "length_Å": 2.98, "saddle_above_the_lowest_form_eV": 1.04}], "neighbours_of_the_moving_ion": {"at_the_limiting_saddle": "3 C at 2.16 Å and 3 Sc at 2.89 Å", "nearest_other_atom_there": "Sc at 3.54 Å", "nearest_C_there_had_they_not_moved": "1.95 Å", "nearest_C_when_it_is_on_its_lattice_site": "3 at 2.25 Å"}, "size_correction_in_the_barrier_eV": -0.12, "by_the_learned_potential_alone": {"barrier_eV": 0.82, "energies_along_the_limiting_hop_without_size_correction_eV": [0.0, 0.49, 1.03, 0.88, 0.61, 0.3, 0.0], "limiting_hop_bows_by_Å": 0.0}}, "structure": {"cell": {"a": 7.203}, "sites": [["Sc", "16c", 0.0491, 0.0491, 0.0491], ["C", "12a", 0.375, 0, 0.25]], "relaxed_in": "r²SCAN", "starting_structure": "a calculated one from the Materials Project"}, "ground_state": {"method": "r²SCAN", "program": "dft", "energy_above_hull_meV_per_atom": 0, "magnetic_order": "none"}, "notes_on_the_results": {"notes": ["The supercell has 56 atoms and repeats every 10.2 Å, with the crystal's lattice held. The vacancy is made by removing Sc³⁺, against a uniform background charge, so no polaron goes with it. A real vacancy may take a lower charge than that. The lattice is r²SCAN's, and HSE06's own could give another barrier. The potential has no notion of charge, so its own energies may be those of another charge.", "For comparison, r²SCAN by the DFT code puts the limiting saddle 0.87 eV above the same form of the vacancy, with the same correction for the cell's size, where HSE06 has 0.89.", "On the vacancy as r²SCAN had relaxed it, HSE06 found forces of 0.06 eV/Å (rms), so small that the gain from relaxing was only estimated. On the saddle as r²SCAN had relaxed it, HSE06 found forces of 0.09 eV/Å (rms), and took 1 step, which moved atoms by up to 0.13 Å.", "HSE06's barrier was sought only for the easiest path. In the semilocal functional, the easiest path takes 0.87 eV, and joining hops into one network in all three directions takes 0.98 eV, by a calculation that rests partly on structures which only the potential relaxed.", "In the supercell the potential has 0.89 eV for the saddle that limits its own easiest path, and on the same structures, with no atom moved, a second potential, PET-OMat, has 0.90 eV.", "The search follows a limited number of forms and hops, and can miss a lower path. Of 3 candidate hops, 2 were followed to a saddle."]}, "run_times": {"this_property": ["HSE06 single point, 5 runs: from 19 s (14 atoms, 4×4×4 k-mesh) to 61 s (55 atoms, 2×2×2 k-mesh, charged cell) on 16 vCPUs (AMD EPYC), summing to 3.4 min.", "r²SCAN single point, 7 runs: from 6 s (14 atoms, 4×4×4 k-mesh) to 34 s (55 atoms, 2×2×2 k-mesh, charged cell) on 4 vCPUs (AMD EPYC), summing to 2.9 min.", "The learned potential PET-MAD, relaxations and nudged elastic bands for a vacancy's hops (55 atoms, at least 2 paths, minima and saddles relaxed again with 223 atoms): 64 s on 16 vCPUs (AMD EPYC).", "The learned potential PET-MAD, finite-difference Hessian to precondition DFT's steps, 3 runs (55 atoms): 33 to 38 s each on 4 vCPUs (Intel Xeon), summing to 1.8 min.", "Together these used 90 vCPU-minutes."]}}